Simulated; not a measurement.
{"formula": "BaLaBiO4", "space_group": "Imma", "property": "elastic stiffness", "method": {"name": "r²SCAN, from the stresses under strains of about 1% with the atoms relaxed, at 0 K", "program": "dft", "known_error": "In our tests of r²SCAN on semiconductors and insulators without moments, the bulk modulus was typically 6% from the measured one (167 crystals), and the shear modulus 4%, mostly too high (57)."}, "notes": ["The constants are the independent ones, in Voigt's notation, with x along a and y in the plane of a and b.", "The first three moduli are a polycrystal's, as Hill's means of Reuss's and Voigt's bounds, and they give the sound speeds and the Debye temperature. The hydrostatic bulk modulus is a single crystal's, in the limit of zero pressure. The minimum conductivity is Cahill's estimate of what vibrations alone would carry in the same solid fully disordered, at high temperature, and isn't the crystal's.", "An elastically stable crystal can still have unstable vibrations.", "The values leave out spin–orbit coupling.", "The remaining notes are on the crystal's structure and ground state.", "With spin–orbit coupling a gap in r²SCAN is usually too narrow, so it needn't be nearer the real one than the gap without."], "values": {"bulk_modulus_GPa": 94.7, "shear_modulus_GPa": 24.6, "young_modulus_GPa": 67.9, "poisson_ratio": 0.38, "elastically_stable": true, "elastic_constants_GPa": {"C11": 126, "C12": 65.9, "C13": 82.3, "C22": 145, "C23": 88.4, "C33": 111, "C44": 38.0, "C55": 31.9, "C66": 15.8}, "density_g_per_cm3": 6.51, "hydrostatic_bulk_modulus_GPa": 94.4, "bulk_modulus_bounds_GPa": [94.4, 95.0], "shear_modulus_bounds_GPa": [22.4, 26.8], "universal_anisotropy_index": 1.0, "bulk_over_shear_modulus": 3.85, "young_moduli_along_x_y_z_GPa": [64.7, 74.5, 38.6], "linear_compressibilities_along_x_y_z_per_TPa": [3.98, 2.71, 3.89], "longitudinal_sound_speed_km_per_s": 4.42, "transverse_sound_speed_km_per_s": 1.94, "mean_sound_speed_km_per_s": 2.19, "debye_temperature_K": 241, "minimum_lattice_thermal_conductivity_W_per_m_K": 0.63}, "structure": {"cell": {"a": 7.265, "b": 7.474, "c": 10.318}, "sites": [["Ba", "4e", 0, 0.25, 0.6239], ["La", "4a", 0, 0, 0], ["Bi", "4c", 0.25, 0.25, 0.25], ["O", "8h", 0, 0.035, 0.2354], ["O", "8i", 0.2142, 0.25, 0.018]], "relaxed_in": "r²SCAN", "starting_structure": "a calculated one from the Alexandria database"}, "ground_state": {"method": "r²SCAN", "program": "dft", "energy_above_hull_meV_per_atom": 111, "magnetic_order": "none"}, "notes_on_the_results": {"notes": ["The remaining notes are on the crystal's structure and ground state.", "Without spin–orbit coupling, a wide gap in r²SCAN of an oxide of Bi is typically within about 10% of the measured edge of absorption."]}, "run_times": {"this_property": ["r²SCAN relaxation in a fixed cell for the elastic constants, 7 runs (14 atoms, 4×4×4 k-mesh): from 7 s to 14 s (both of those: 4 steps) on 16 vCPUs (AMD EPYC), summing to 80 s."]}}